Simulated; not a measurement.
{"formula": "NiFeCrO4", "space_group": "P2_1", "property": "refractive index and optical absorption", "method": {"name": "r²SCAN+U by independent particles, moved to HSE06's gap, without excitons, local fields, phonons or spin–orbit coupling", "program": "dft", "known_error": "We have no test on magnets, and in our tests on 54 other crystals with direct gaps over 1.2 eV, it missed the refractive index measured below the gap by 3% on average."}, "notes": ["In a magnet one shift for all transitions is crude, and those within an ion's own shell, which colour many such crystals, are missing.", "The onsets share the error of HSE06's gap. In our tests on 44 magnetic insulators of 3d metals, HSE06 missed the measured gap, mostly an edge of absorption, by 0.7 eV on average, and was usually too wide.", "Coordinates of k are in the reciprocal axes of the conventional cell.", "The remaining notes are on the crystal's structure and ground state.", "In our tests on oxides, the gap in r²SCAN with a U missed measured ones by 0.5 eV on average, and was about as often too wide as too narrow.", "r²SCAN+U can choose the wrong magnetic order, or give one to a crystal that really has none.", "With a U, an order of the d orbitals can distort a crystal far more than it really does."], "caution": "The crystal's structure or ground state is in some doubt; see the notes after the results.", "values": {"refractive_index_at_long_wavelengths": 2.17, "electronic_permittivity": 4.73, "refractive_index_at_589_nm": 2.26, "refractive_index_at_589_nm_by_polarisation": {"nearly perpendicular to the ab plane": 2.25, "along b": 2.27, "at 6° from a": 2.27}, "birefringence_at_long_wavelengths": 0.013, "birefringence_at_589_nm": 0.021, "abbe_number": 16, "onset_of_direct_absorption_at_1_per_μm_eV": 3.28, "onset_above_band_gap_eV": 0.4, "onset_of_direct_absorption_at_10_per_μm_eV": 3.52, "direct_absorption_at_589_nm_per_μm": 0, "efficiency_of_an_ideal_solar_cell_0.5_μm_thick_by_direct_absorption_percent": 2.2}, "structure": {"cell": {"a": 5.888, "b": 8.442, "c": 5.922, "beta": 91.72}, "sites": [["Ni", "2a", 0.2425, 0, 0.2378], ["Ni", "2a", 0.2427, 0.7507, 0.7428], ["Fe", "2a", 0.0003, 0.6258, 0.25], ["Fe", "2a", 0.2589, 0.3699, 0.4874], ["Cr", "2a", 0.2578, 0.3809, 0.9875], ["Cr", "2a", 0.5, 0.1257, 0.7516], ["O", "2a", 0.0249, 0.3636, 0.7328], ["O", "2a", 0.0249, 0.3874, 0.2263], ["O", "2a", 0.2485, 0.1303, 0.5158], ["O", "2a", 0.2481, 0.6171, 0.0153], ["O", "2a", 0.2605, 0.1456, 0.9773], ["O", "2a", 0.2616, 0.6105, 0.4756], ["O", "2a", 0.4874, 0.3627, 0.7461], ["O", "2a", 0.4872, 0.3884, 0.2396]], "relaxed_in": "r²SCAN+U (U = 2.4 eV on Ni, 2.5 eV on Fe and 1 eV on Cr)", "starting_structure": "a calculated one from the Open Quantum Materials Database"}, "ground_state": {"method": "r²SCAN+U", "program": "dft", "energy_above_hull_meV_per_atom": 96, "magnetic_order": "ferrimagnetic", "kind_of_order_is_decided_in_this_method": false}, "notes_on_the_results": {"notes": ["Every transition is moved up by 1.11 eV, which makes the least direct gap 3.15 eV, as in HSE06. The band gap in HSE06 is 2.88 eV, and without a phonon or the flip of a spin nothing is absorbed between the two.", "The transition across r²SCAN+U's least direct gap, at the zone-boundary point k = (0.5, 0, 0), is weak: its Kane energy 2|p|²/m is 0.05 eV, as a mean over polarisations. The first transition at that point whose mean Kane energy is 1 eV or more lies 2.92 eV higher.", "Some polarisation reaches 1 per μm at 3.25 eV, and at 3.36 eV all of them do, a spread of 0.11 eV. The first polarisation lies along b and the last along c, 90° apart.", "Up to 10 eV, the mean ε₂, smoothed by 0.1 eV, has a peak of 6.2 at 6.7 eV.", "Sunlight (AM1.5G) offers 2.6 mA/cm² above the band gap of 2.88 eV, of which a film 500 nm thick on a mirror, with no reflection at its front, absorbs 0.9 by direct transitions. With only the radiative loss of a perfect absorber with that gap, a film's efficiency would be 2.2%.", "The remaining notes are on the crystal's structure and ground state.", "The crystal's relaxation began in space group P4_122 with 28 atoms in the primitive cell, and didn't keep that symmetry.", "The crystal lies 96 meV per atom above another structure of this formula, one from our own calculations in space group Imma.", "The magnetic order is undecided, since the lowest states are too close to rank with confidence."]}, "run_times": {"this_property": ["HSE06 single point with band energies (28 atoms, 24 k-points, bands at 6 k-points, spin-polarised): 2.6 min on 16 vCPUs (Intel Xeon).", "r²SCAN+U single point with independent-particle optics (28 atoms, 150 k-points, 75-point k-mesh for the optics, 281 bands, k·p interpolation between the k-points, spin-polarised): 8.4 min on 16 vCPUs (Intel Xeon).", "r²SCAN+U single point with independent-particle optics (28 atoms, 150 k-points, 1 k-point for the optics, 98 empty bands, spin-polarised): 8.0 min on 16 vCPUs (Intel Xeon).", "Together these used 5.1 vCPU-hours."]}}